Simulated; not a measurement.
{"material": "HfO2 with La on 6.25% of the cation sites, Sc on 6.25% of the cation sites and compensating vacancies on 3.12% of the O sites, stress-free", "series": ["HfO2 with 2 La on cation sites, 2 X on cation sites and 2 anion vacancies, in a cell of 32 formula units, stress-free: the element X changes", "Fluorite oxides with 2 La on cation sites, 2 Sc on cation sites and 2 anion vacancies, in a cell of 32 formula units, stress-free: the host changes", "HfO2 with n La on cation sites, n Sc on cation sites and n anion vacancies, in a cell of 32 formula units, stress-free: the number n changes", "HfO2 with 2 X on cation sites, 2 Sc on cation sites and 2 anion vacancies, in a cell of 32 formula units, stress-free: the element X changes"], "method": "Plane-wave PAW DFT in our DFT code, with static nuclei, in a neutral periodic cell of 32 formula units, Hf28La2Sc2O62. Structures were searched with the learned potential PET-MAD, which also proposed the steps, and relaxed on r²SCAN+rVV10's forces at the k-point (¼, ¼, ¼). Values in r²SCAN, PBEsol and LDA are each relaxed again in that functional, on its own lattice, and HSE06's are single points on the r²SCAN+rVV10 structures. Energies, gaps and charges are taken on four k-points that include Γ, after a search for lower electronic states, which also tries spin in the main method, and in the others if the gap is narrow. A gap is between the last filled and the first empty level there, a defect's included. The smooth cutoff is centred at 570 eV, or 510 eV in HSE06. The cell's edges are free and its angles held, but for the monoclinic phase's own. The polar phase's long axis is a, its polar and spacer layers alternate along b, and its polar axis is c. Space groups are those of the pure oxides. Each phase was tested for a plateau by relaxing its atoms further, towards 0.001 eV/Å, and then its cell if they moved, and any fall of over 0.5 meV per formula unit was kept. The cations are in one fixed quasi-random arrangement. Coordinations are Hoppe's effective ones, with their weighted bond lengths. PET-MAD tried each compensating vacancy or guest anion on each site in turn, separately in each stress-free phase. With several such vacancies that reaches only a few of their arrangements, so a phase's lowest one may lie several to tens of meV per formula unit under the one that is given. The search for the tetragonal phase leans against forms in which Hf and Zr lose their eighth bond, and of two searches for a sevenfold phase, one that keeps it whole is preferred to one that half collapses. Two cells' levels are lined up by the mean electrostatic potential at their O atoms. There is no vibrational, surface or interface energy.", "known_errors": ["The checks against measurements give mean differences, for r²SCAN+rVV10 unless another method is named. Our marks were set beforehand. A value's is in brackets, and changes between compositions or stresses have to be within 50% of their size, with 80% going the right way.", "The polar phase's lattice constants, against measured ones of HfO2 with Ce, Y or Zr and of ZrO2: 0.6% off on 16 values (mark 1%). This met our marks.", "The HSE06 gap, against a film of Hf0.5Zr0.5O2: 6% too high on 1 value (mark 10%). This met our marks.", "The tetragonal phase's energy over the monoclinic's at 0 K, against the heats of that change in hot HfO2 and ZrO2: 28% too high on 2 values (mark 30%); the change is 98% off. This missed our marks.", "Whether the dopants with which one lab found a high remanent polarisation (Y, La, Sr, Ba, Nd, Sm and Er) favour polar over monoclinic HfO2, at 6.25%, more than those with a low one (Al, Ga, In, Mg, Co and Ni): 42 of 42 pairs go the right way. This met our marks. The order within either group wasn't tested.", "Which way HfO2's phases move with more Y, Sr, Ba, Mg or Ce, against experiment: 5 of 6 go the right way. This met our marks. The wrong one is Mg's.", "Other dopants weren't checked, nor the effects of vacancies or strain.", "VASP's r²SCAN+rVV10 differs by 6% on 23 energies (of 36 meV per formula unit on average).", "In undoped crystals, on 33 energies (of 47 meV per formula unit on average), the differences from the RPA are 6% for r²SCAN+rVV10, 33% for r²SCAN, 13% for PBEsol, 35% for LDA and 50% for HSE06.", "A doped cell's stress-free phases are searched twice, the second time harder. So a lower form may remain.", "Another quasi-random arrangement of the dopants changed 84 energies between phases by 24% on average, and 28 meV per formula unit at most."], "doubts": ["Some of these results are doubtful; see the notes after them."], "energy_over_the_polar_phase_meV_per_formula_unit": {"monoclinic (P2₁/c)": {"r²SCAN+rVV10": -22.9, "r²SCAN": -38.8, "PBEsol": -39.3, "LDA": -26.4, "HSE06": -50.8, "methods_agree_on_the_sign": "yes"}, "antipolar orthorhombic (Pbca)": {"r²SCAN+rVV10": -13.4, "r²SCAN": -10.9, "PBEsol": -10.6, "LDA": -11.8, "HSE06": -8.2, "methods_agree_on_the_sign": "yes"}, "tetragonal (P4₂/nmc)": {"r²SCAN+rVV10": -10.4, "r²SCAN": -6.9, "PBEsol": -11.9, "LDA": -19.7, "HSE06": -12.1, "methods_agree_on_the_sign": "yes"}, "non-polar orthorhombic (Pbcn)": {"r²SCAN+rVV10": 72.2, "r²SCAN": 33.7, "PBEsol": 68.7, "HSE06": 14.6, "methods_agree_on_the_sign": "yes among these, but there is no value in LDA"}}, "lowest_of_these": {"r²SCAN+rVV10": "monoclinic", "r²SCAN": "monoclinic", "PBEsol": "monoclinic", "LDA": "monoclinic", "HSE06": "monoclinic"}, "r²SCAN+rVV10_over_the_polar_phase_in_two_other_quasi_random_arrangements_searched_once_meV_per_formula_unit": [{"monoclinic": -39.0, "antipolar": -25.5, "tetragonal": -48.1}, {"monoclinic": -33.1, "antipolar": -19.5, "tetragonal": -26.3, "Pbcn": 78.3}], "changes": {"from": "HfO2, stress-free", "the monoclinic (P2₁/c) phase's energy over the polar phase's, in meV per formula unit": {"r²SCAN+rVV10": 21.3, "r²SCAN": 22.9, "PBEsol": 21.5, "LDA": 23.2, "HSE06": 18.5, "methods_agree_on_the_sign": "yes"}, "the antipolar orthorhombic (Pbca) phase's energy over the polar phase's, in meV per formula unit": {"r²SCAN+rVV10": 6.4, "r²SCAN": 5.1, "PBEsol": 6.1, "LDA": 6.8, "HSE06": 5.2, "methods_agree_on_the_sign": "yes"}, "the tetragonal (P4₂/nmc) phase's energy over the polar phase's, in meV per formula unit": {"r²SCAN+rVV10": -91.7, "r²SCAN": -89.6, "PBEsol": -87.2, "LDA": -88.0, "HSE06": -89.3, "methods_agree_on_the_sign": "yes"}, "the non-polar orthorhombic (Pbcn) phase's energy over the polar phase's, in meV per formula unit": {"r²SCAN+rVV10": 6.3, "r²SCAN": 13.3, "PBEsol": 6.1, "HSE06": 18.7, "methods_agree_on_the_sign": "yes among these, but there is no value in LDA"}, "the polar phase's gap, in eV": {"r²SCAN+rVV10": -1.05, "r²SCAN": -1.0, "PBEsol": -0.9, "LDA": -0.92, "HSE06": -1.12, "methods_agree_on_the_sign": "yes"}, "the polar phase's last filled and first empty levels, in eV": {"HSE06": [0.08, -1.05]}}, "phases": {"polar orthorhombic (Pca2₁)": {"search": "PET-MAD relaxed 187 starts, of which 178 kept this phase, and r²SCAN+rVV10 refined 18.", "r²SCAN+rVV10": {"a_b_c_A": [5.249, 5.035, 5.094], "volume_per_cation_site_A3": 33.66, "by_element": {"La": {"coordination": 6.3, "bond_A": 2.395, "bader_charge_e": 2.12}, "Hf": {"coordination": 6.5, "bond_A": 2.124, "bader_charge_e": 2.72}, "Sc": {"coordination": 6.8, "bond_A": 2.165, "bader_charge_e": 2.14}, "O": {"coordination": 3.3, "bond_A": 2.132, "bader_charge_e": -1.36}}, "mean_anion_shifts_from_fluorite_A": {"tetragonal_along_a": 0.334, "polar_along_c": 0.266, "antipolar_along_c": 0.272}, "rms_shift_from_the_pure_phase_A": 0.15}, "r²SCAN": {"a_b_c_A": [5.266, 5.048, 5.111]}, "PBEsol": {"a_b_c_A": [5.244, 5.035, 5.092]}, "LDA": {"a_b_c_A": [5.196, 4.993, 5.046]}, "gap_eV": {"r²SCAN+rVV10": 3.93, "r²SCAN": 3.98, "PBEsol": 3.48, "LDA": 3.45, "HSE06": 5.02}, "lowest_sites_found": [{"what": "anion vacancy", "bonded_sites": ["Hf", "Hf", "La"], "nearest_dopant_A": 2.0, "nearest_vacancy_A": 8.9}, {"what": "anion vacancy", "bonded_sites": ["Hf", "Hf", "La"], "nearest_dopant_A": 2.0, "nearest_vacancy_A": 8.9}]}, "monoclinic (P2₁/c)": {"search": "PET-MAD relaxed 171 starts, of which 171 kept this phase, and r²SCAN+rVV10 refined 18.", "r²SCAN+rVV10": {"a_b_c_A": [5.268, 5.124, 5.198], "angles_deg": [90.0, 90.0, 97.9], "volume_per_cation_site_A3": 34.74, "by_element": {"La": {"coordination": 6.9, "bond_A": 2.403, "bader_charge_e": 2.15}, "Hf": {"coordination": 6.5, "bond_A": 2.123, "bader_charge_e": 2.71}, "Sc": {"coordination": 5.7, "bond_A": 2.111, "bader_charge_e": 2.11}, "O": {"coordination": 3.3, "bond_A": 2.129, "bader_charge_e": -1.36}}}, "r²SCAN": {"a_b_c_A": [5.299, 5.153, 5.203], "angles_deg": [90.0, 90.0, 98.3]}, "PBEsol": {"a_b_c_A": [5.28, 5.139, 5.191], "angles_deg": [90.0, 90.0, 98.5]}, "LDA": {"a_b_c_A": [5.223, 5.087, 5.152], "angles_deg": [90.0, 90.0, 98.3]}, "gap_eV": {"r²SCAN+rVV10": 4.46, "r²SCAN": 4.46, "PBEsol": 3.93, "LDA": 3.9, "HSE06": 5.62}, "last_filled_and_first_empty_levels'_shifts_from_the_polar_phase_eV": {"HSE06": [-0.06, 0.54]}, "lowest_sites_found": [{"what": "anion vacancy", "bonded_sites": ["Hf", "Hf", "Sc"], "nearest_dopant_A": 2.1, "nearest_vacancy_A": 8.6}, {"what": "anion vacancy", "bonded_sites": ["Hf", "Hf", "Sc"], "nearest_dopant_A": 2.1, "nearest_vacancy_A": 8.6}]}, "antipolar orthorhombic (Pbca)": {"search": "PET-MAD relaxed 171 starts, of which 171 kept this phase, and r²SCAN+rVV10 refined 18.", "r²SCAN+rVV10": {"a_b_c_A": [5.243, 5.008, 5.1], "volume_per_cation_site_A3": 33.48, "by_element": {"La": {"coordination": 6.2, "bond_A": 2.395, "bader_charge_e": 2.12}, "Hf": {"coordination": 6.6, "bond_A": 2.126, "bader_charge_e": 2.72}, "Sc": {"coordination": 6.8, "bond_A": 2.161, "bader_charge_e": 2.14}, "O": {"coordination": 3.3, "bond_A": 2.132, "bader_charge_e": -1.36}}}, "r²SCAN": {"a_b_c_A": [5.257, 5.026, 5.118]}, "PBEsol": {"a_b_c_A": [5.239, 5.009, 5.098]}, "LDA": {"a_b_c_A": [5.195, 4.966, 5.051]}, "gap_eV": {"r²SCAN+rVV10": 4.06, "r²SCAN": 4.14, "PBEsol": 3.59, "LDA": 3.54, "HSE06": 5.14}, "last_filled_and_first_empty_levels'_shifts_from_the_polar_phase_eV": {"HSE06": [-0.09, 0.04]}, "lowest_sites_found": [{"what": "anion vacancy", "bonded_sites": ["Hf", "Hf", "La"], "nearest_dopant_A": 2.0, "nearest_vacancy_A": 8.1}, {"what": "anion vacancy", "bonded_sites": ["Hf", "Hf", "La"], "nearest_dopant_A": 2.0, "nearest_vacancy_A": 8.1}]}, "tetragonal (P4₂/nmc)": {"search": "PET-MAD relaxed 275 starts, of which 220 kept this phase, and r²SCAN+rVV10 refined 18.", "r²SCAN+rVV10": {"a_b_c_A": [5.162, 5.09, 5.084], "volume_per_cation_site_A3": 33.39, "by_element": {"La": {"coordination": 7.2, "bond_A": 2.45, "bader_charge_e": 2.15}, "Hf": {"coordination": 6.7, "bond_A": 2.136, "bader_charge_e": 2.73}, "Sc": {"coordination": 6.3, "bond_A": 2.133, "bader_charge_e": 2.12}, "O": {"coordination": 3.4, "bond_A": 2.142, "bader_charge_e": -1.37}}, "rms_shift_from_the_pure_phase_A": 0.39, "share_of_Hf_and_Zr_with_eight_bonds_of_those_that_vacancies_allow": 0.52}, "r²SCAN": {"a_b_c_A": [5.179, 5.102, 5.097]}, "PBEsol": {"a_b_c_A": [5.155, 5.088, 5.08]}, "LDA": {"a_b_c_A": [5.105, 5.046, 5.037]}, "gap_eV": {"r²SCAN+rVV10": 4.72, "r²SCAN": 4.74, "PBEsol": 4.18, "LDA": 4.16, "HSE06": 5.88}, "last_filled_and_first_empty_levels'_shifts_from_the_polar_phase_eV": {"HSE06": [-0.08, 0.78]}, "lowest_sites_found": [{"what": "anion vacancy", "bonded_sites": ["Hf", "Hf", "Hf", "La"], "nearest_dopant_A": 2.1, "nearest_vacancy_A": 6.5}, {"what": "anion vacancy", "bonded_sites": ["Hf", "Hf", "La", "Sc"], "nearest_dopant_A": 2.1, "nearest_vacancy_A": 6.5}]}, "non-polar orthorhombic (Pbcn)": {"search": "PET-MAD relaxed 315 starts, of which 186 kept this phase, and r²SCAN+rVV10 refined 11.", "r²SCAN+rVV10": {"a_b_c_A": [5.657, 4.952, 5.217], "volume_per_cation_site_A3": 36.53, "by_element": {"La": {"coordination": 5.6, "bond_A": 2.378, "bader_charge_e": 2.13}, "Hf": {"coordination": 5.7, "bond_A": 2.075, "bader_charge_e": 2.72}, "Sc": {"coordination": 5.2, "bond_A": 2.092, "bader_charge_e": 2.12}, "O": {"coordination": 2.8, "bond_A": 2.082, "bader_charge_e": -1.37}}}, "r²SCAN": {"a_b_c_A": [5.705, 4.946, 5.242]}, "PBEsol": {"a_b_c_A": [5.662, 4.951, 5.214]}, "gap_eV": {"r²SCAN+rVV10": 3.99, "r²SCAN": 4.03, "PBEsol": 3.57, "HSE06": 5.01}, "last_filled_and_first_empty_levels'_shifts_from_the_polar_phase_eV": {"HSE06": [-0.38, -0.39]}, "lowest_sites_found": [{"what": "anion vacancy", "bonded_sites": ["Hf", "La", "Sc"], "nearest_dopant_A": 2.0, "nearest_vacancy_A": 7.0}, {"what": "anion vacancy", "bonded_sites": ["Hf", "Hf", "La"], "nearest_dopant_A": 2.0, "nearest_vacancy_A": 7.0}]}}, "r²SCAN+rVV10_structure_of_the_polar_phase": {"cell_A": [[10.498, 0.0, 0.0], [0.0, 10.071, 0.0], [0.0, 0.0, 10.188]], "fractional_positions": {"La": "0.0040 0.9905 0.0029; 0.5024 0.4937 0.5035", "Hf": "0.0123 0.0068 0.5002; 0.9886 0.2463 0.2484; 0.9844 0.2461 0.7522; 0.0216 0.5164 0.0023; 0.0244 0.5079 0.4940; 0.9862 0.7369 0.2547; 0.9890 0.7325 0.7290; 0.2366 0.0099 0.2588; 0.2357 0.0071 0.7527; 0.2624 0.2436 0.0024; 0.2474 0.2376 0.5113; 0.2379 0.5150 0.7476; 0.2747 0.7408 0.9998; 0.2710 0.7489 0.5002; 0.5204 0.0060 0.9959; 0.5198 0.0149 0.5031; 0.4866 0.2336 0.2291; 0.4844 0.2384 0.7561; 0.5115 0.5092 0.9989; 0.4822 0.7442 0.2501; 0.7362 0.0128 0.2490; 0.7354 0.0120 0.7435; 0.7690 0.2497 0.0007; 0.7739 0.2437 0.5000; 0.7341 0.5088 0.2520; 0.7352 0.5122 0.7563; 0.7473 0.7355 0.0093; 0.7621 0.7401 0.5002", "Sc": "0.2370 0.5129 0.2455; 0.4860 0.7460 0.7504", "O": "0.1385 0.1447 0.1333; 0.1130 0.1467 0.3800; 0.1280 0.1409 0.6296; 0.1215 0.1567 0.8746; 0.0697 0.4133 0.1738; 0.2034 0.4124 0.4299; 0.0796 0.4062 0.6705; 0.1864 0.4149 0.9280; 0.1285 0.6580 0.1182; 0.1180 0.6456 0.3737; 0.1335 0.6472 0.6181; 0.1160 0.6476 0.8666; 0.0749 0.9102 0.2123; 0.1889 0.9233 0.4448; 0.0621 0.9123 0.6908; 0.1916 0.9019 0.9226; 0.3866 0.0977 0.1219; 0.3698 0.1492 0.3780; 0.3811 0.1109 0.6241; 0.3672 0.1056 0.8758; 0.3234 0.3410 0.1781; 0.3342 0.3532 0.6621; 0.4352 0.3355 0.9344; 0.3863 0.6102 0.1231; 0.3629 0.6242 0.3685; 0.3732 0.6194 0.6303; 0.3683 0.6025 0.8767; 0.3200 0.8468 0.1755; 0.4296 0.8623 0.4163; 0.3215 0.8509 0.6744; 0.4423 0.8399 0.9318; 0.6342 0.1465 0.1192; 0.6142 0.1478 0.3690; 0.6340 0.1549 0.6210; 0.6172 0.1419 0.8731; 0.5637 0.4118 0.1901; 0.6920 0.4031 0.4230; 0.5769 0.4071 0.7098; 0.6888 0.4210 0.9439; 0.6278 0.6409 0.1285; 0.6237 0.6576 0.3717; 0.6412 0.6421 0.6296; 0.6156 0.6449 0.8792; 0.5801 0.9056 0.1699; 0.6874 0.9151 0.4285; 0.5722 0.9166 0.6747; 0.7066 0.9124 0.9260; 0.8768 0.1202 0.1312; 0.8686 0.1053 0.3761; 0.8847 0.1076 0.6249; 0.8601 0.1229 0.8682; 0.8214 0.3475 0.1787; 0.9433 0.3402 0.4278; 0.8223 0.3470 0.6746; 0.9303 0.3591 0.9202; 0.8783 0.6082 0.1235; 0.8687 0.6047 0.3746; 0.8875 0.5995 0.6208; 0.8726 0.6481 0.8778; 0.8340 0.8534 0.1606; 0.9347 0.8358 0.4353; 0.8227 0.8427 0.6802"}}, "notes_on_the_results": {"doubts": ["The cell that is listed as tetragonal is so only on average. It has distorted with the cell's own period, and only 52% of the Hf and Zr that could have eight bonds keep them. An undistorted tetragonal phase would lie higher.", "In LDA, the Pbcn phase relaxed to a structure nearer to the polar phase. It ended 0.15 Å rms from the pure polar phase, with 0 atoms over 0.7 Å from its sites, and 8% of the way to another variant of it."]}, "run_times": ["one phase's search with PET-MAD, and its r²SCAN+rVV10 relaxations in our DFT code, 20 runs (94 atoms): 730 to 5,426 s each on 8 vCPUs (AMD EPYC, AMD EPYC 9755, Intel Xeon).", "tighter r²SCAN+rVV10 relaxations of the phases in our DFT code, 14 runs (94 atoms): 68 to 311 s each on 8 vCPUs (AMD EPYC, Intel Xeon).", "r²SCAN+rVV10 single points in our DFT code, with a search for lower electronic states and Bader charges (94 atoms): 3,253 s on 8 vCPUs (Intel Xeon).", "the phases, bands and saddle relaxed again in r²SCAN, in our DFT code, with steps from PET-MAD (94 atoms): 2,214 s on 8 vCPUs (AMD EPYC).", "tighter r²SCAN relaxations of the phases in our DFT code (94 atoms): 534 s on 8 vCPUs (Intel Xeon).", "r²SCAN single points in our DFT code, with a search for lower electronic states (94 atoms): 1,678 s on 8 vCPUs (Intel Xeon).", "the phases, bands and saddle relaxed again in PBEsol, in our DFT code, with steps from PET-MAD (94 atoms): 2,372 s on 8 vCPUs (Intel Xeon).", "tighter PBEsol relaxations of the phases in our DFT code (94 atoms): 667 s on 8 vCPUs (Intel Xeon).", "PBEsol single points in our DFT code, with a search for lower electronic states (94 atoms): 158 s on 8 vCPUs (AMD EPYC).", "the phases, bands and saddle relaxed again in LDA, in our DFT code, with steps from PET-MAD (94 atoms): 1,869 s on 8 vCPUs (AMD EPYC).", "tighter LDA relaxations of the phases in our DFT code (94 atoms): 176 s on 8 vCPUs (AMD EPYC).", "LDA single points in our DFT code, with a search for lower electronic states (94 atoms): 351 s on 8 vCPUs (Intel Xeon).", "HSE06 single points in our DFT code, with a search for lower electronic states (94 atoms): 3,334 s on 16 vCPUs (AMD EPYC).", "r²SCAN+rVV10 single points in our DFT code, with a search for lower electronic states, 2 runs (94 atoms): 323 to 495 s each on 8 vCPUs (AMD EPYC 9755, Intel Xeon)."]}